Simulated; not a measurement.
{"formula": "CuAl7", "space_group": "Fm-3m", "property": "optical response and colour of a metal", "method": {"name": "r²SCAN", "program": "dft", "known_error": "In our tests on 21 metals, its reflectance near 633 nm missed the measured one by 4 percentage points in the median, but by 19 to 28 in copper, TiN and AuAl₂, and in an earlier test by 38 in VN."}, "notes": ["The spectrum is that of independent particles, without local fields or spin–orbit coupling. The free electrons' damping isn't calculated, but taken as 0.1 eV. The transitions between bands are smeared by 0.1 eV, and their lifetimes, which would smooth peaks and dips, are left out.", "A reflectance is a flat surface's at normal incidence, and the colour is that of its mirror reflection in daylight. They and ε are means over polarisations. The film is free-standing and has that mean ε, and the sunlight is AM1.5G. The sphere is far smaller than the wavelength, and a value for a range is a mean over photon energy. The dip is the lowest clear local minimum from 390 to 750 nm, and its place is only rough.", "The lowest plasmon is taken as the first energy at which ε₁ rises through zero with an ε₂ under 2, or under 5 if that zero is sharp. The strongest peak of energy loss can lie far higher. Over 8 eV ε₁ often grazes zero, so the plasmon can be many eV wide, and another zero could have counted. Its energy hasn't been tested against measurement."], "values": {"unscreened_plasma_energy_of_free_electrons_eV": 8.19, "lowest_plasmon_eV": 16.14, "interband_onset_eV": null, "reflectance_percent": {"450 nm": 85, "550 nm": 84, "633 nm": 82, "650 nm": 82}, "permittivity_at_633_nm": {"ε1": -38, "ε2": 33}, "dip_in_reflectance": {"wavelength_nm": 670, "reflectance_percent": 81}, "interband_ε2": {"0.5 eV": 460, "0.75 eV": 132, "1 eV": 67, "1.25 eV": 38, "1.5 eV": 28, "2 eV": 31, "3 eV": 10, "5 eV": 3.1}, "plasmonic_quality_−ε1/ε2_at_633_nm": 1.1, "colour_CIELAB": {"L*": 93, "a*": 0, "b*": -1, "C*": 1}, "sunlight_absorbed_by_an_opaque_piece_percent": 13, "daylight_through_a_10_nm_film_percent": 9, "absorption_of_a_small_sphere_in_water_um2_per_um3": {"400 to 700 nm": 4.5, "700 to 1350 nm": 1.1}, "mean_interband_ε2_from_800_to_2500_nm": 107}, "structure": {"cell": {"a": 7.876}, "sites": [["Cu", "4a", 0, 0, 0], ["Al", "4b", 0.5, 0.5, 0.5], ["Al", "24d", 0, 0.25, 0.25]], "relaxed_in": "r²SCAN", "starting_structure": "a calculated one from the Alexandria database"}, "ground_state": {"method": "r²SCAN", "program": "dft", "energy_above_hull_meV_per_atom": 67, "magnetic_order": "none"}, "notes_on_the_results": {"notes": ["With the transitions between bands, the lowest plasmon lies at 16.14 eV, where the mean ε₁ rises through zero and ε₂, with the free electrons' part, is 0.12.", "The mean ε₂ of the transitions between bands is already over 1 at 0.3 eV, the lowest energy that is looked at, so no onset is given. A clear window, in which it stays under 1 just above the plasmon, is looked for only where the plasmon lies under 5 eV.", "The absorption of a small sphere of it in water has no strong, clear peak between 0.5 and 5 eV, but rises to 44 μm² per μm³ by 5 eV. The sphere's plasmon needs ε₁ near −3.5 and a small ε₂."]}, "run_times": {"this_property": ["r²SCAN single point with independent-particle optics (8 atoms, 8×8×8 k-mesh, 62 bands, k·p interpolation between the k-points): 36 s on 4 vCPUs (AMD EPYC)."]}}